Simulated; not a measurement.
{"formula": "MnInF3", "space_group": "P-1", "property": "surface energy and band edges", "of": {"face": "(0 1 0)", "termination": "2 F, with Mn at 0.48 Å beneath it as cut"}, "method": {"name": "r²SCAN+U+rVV10 (U = 1.7 eV on Mn) on a slab, with HSE06 for the band edges that are marked so", "program": "our DFT code", "known_error": "Magnets with a gap are untested, and on ten faces of other crystals ionisation energies were on average 0.8 eV too low in r²SCAN and 0.4 eV off in HSE06, and up to 1.7 and 1.1 too low. No slab in those tests had a U."}, "notes": ["The slab was started in the crystal's magnetic order, and no other was tried at the face.", "The moments are sizes, for each element's outermost atoms, however deep those lie. Each is within a sphere whose radius is about 0.4 of its atom's shortest bond, so a change in that bond at the face changes the value by that alone.", "The cut breaks 6.8 In–F (2.35 Å) and 6.8 Mn–F (2.15 Å) bonds per nm², for the two new faces together.", "With a U, the d or f electrons at a face may have several states, and no other was sought.", "The slab is bare and stoichiometric. A learned potential (PET-OMat) chose its cut and starting positions, from which r²SCAN+U+rVV10 relaxed it, with its middle held. A reconstruction may have been missed.", "The remaining notes are on the crystal's structure and ground state.", "In our tests on five chlorides and bromides, the gap in r²SCAN with a U was up to 1.5 eV too narrow. We have tested no fluoride, whose gap may be several eV too narrow.", "r²SCAN+U+rVV10 can choose the wrong magnetic order, or give one to a crystal that really has none."], "caution": "Some of these results are doubtful; see the notes after them.", "structure": {"cell": {"a": 4.272, "b": 5.878, "c": 6.909, "alpha": 98.72, "beta": 92.99, "gamma": 109.55}, "sites": [["Mn", "2i", 0.1203, 0.2687, 0.4209], ["In", "2i", 0.3852, 0.7628, 0.1047], ["F", "2i", 0.0489, 0.893, 0.3295], ["F", "2i", 0.0711, 0.3636, 0.146], ["F", "2i", 0.3416, 0.6496, 0.554]], "relaxed_in": "r²SCAN+U+rVV10 (U = 1.7 eV on Mn)", "starting_structure": "a calculated one from the Alexandria database", "slab": {"atoms": 60, "thickness_A": 16.3, "surface_cell": {"a": 8.54, "b": 7.93, "gamma": 119.6}}}, "values": {"surface_energy_J_per_m2": 0.43, "ionisation_energy_eV": 4.36, "electron_affinity_eV": 2.83, "ionisation_energy_hse06_eV": 4.41, "electron_affinity_hse06_eV": 2.36, "gap_at_face_eV": 1.54, "tensile_surface_stress_averaged_over_directions_N_per_m": 1.0, "outer_atoms_move_out_from_slab_middle_A": {"F": {"least": -0.45, "greatest": -0.24}}, "moment_within_spheres_of_topmost_atoms_μB": {"Mn": 4.11}, "their_moment_within_spheres_in_the_crystal_μB": {"Mn": 4.22}}, "ground_state": {"method": "r²SCAN+U+rVV10", "program": "our DFT code", "energy_above_hull_meV_per_atom": 88, "magnetic_order": "antiferromagnetic"}, "repeats": [{"of": "a slab", "report": ["VASP repeated this slab, with its atoms where our DFT code left them. Its figures, with our DFT code's in brackets, are: surface energy 0.43 J/m² (0.43 J/m²); surface stress 1.0 N/m (1.0 N/m); ionisation energy 4.35 eV (4.36 eV); electron affinity 2.81 eV (2.83 eV).", "Its runs were for 2 slabs together."], "run_times": {"this_calculation": ["Our DFT code, r²SCAN+U+rVV10 single point, 2 runs (20 atoms, spin-polarised): 7 s (36 k-points) and 22 s (150 k-points) on 16 vCPUs (AMD EPYC)."]}}], "notes_on_the_results": {"notes": ["The surface energy isn't converged with thickness, or else the two slabs' spins or orbitals are in different states: a thinner slab gives 0.33 J/m².", "The surface stress isn't converged with thickness: a thinner slab gives 1.7 N/m.", "Another cut of this face gives 0.36 J/m².", "The remaining notes are on the crystal's structure and ground state.", "The crystal's relaxation began in space group C2/m with 10 atoms in the primitive cell, and didn't keep that symmetry.", "Another structure of this formula, one from the Materials Project in space group R3m, lies 33 meV per atom below the crystal."]}, "run_times": {"this_property": ["The learned potential PET-OMat, first guess at the structure, which DFT may not use (20 atoms): 12 s on 4 vCPUs (AMD EPYC).", "The learned potential PET-OMat, screening and relaxations of candidate slabs, 4 runs: from 1.7 min (at most 96 atoms, 1 face) to 6.9 min (at most 96 atoms, 12 faces) on 16 vCPUs (AMD EPYC), summing to 15 min.", "Our DFT code, r²SCAN+U+rVV10 relaxation in a fixed cell, 9 runs (6 k-points, spin-polarised, cell with vacuum): from 34 s (40 atoms, 7 steps) to 2.1 min (100 atoms, 8 steps) on 16 vCPUs (AMD EPYC), summing to 10 min.", "Our DFT code, r²SCAN+U+rVV10 single point, 16 runs (spin-polarised): from 8 s (20 atoms, 45 k-points) to 89 s (100 atoms, 8 k-points, cell with vacuum) on 16 vCPUs (AMD EPYC), summing to 8.5 min.", "Our DFT code, r²SCAN+U+rVV10 single point with band energies, 5 runs (spin-polarised): from 9 s (20 atoms, 36 k-points, bands at 1 k-point) to 4.2 min (100 atoms, 8 k-points, bands at 22 k-points, cell with vacuum) on 16 vCPUs (AMD EPYC), summing to 9.2 min.", "Our DFT code, HSE06 single point with band energies (20 atoms, 36 k-points, bands at 3 k-points, spin-polarised): 58 s on 16 vCPUs (AMD EPYC).", "Our DFT code, HSE06 single point, 4 runs (spin-polarised, cell with vacuum): from 64 s to 3.3 min (both of those: 40 atoms, 4 k-points) on 16 vCPUs, summing to 8.8 min.", "Together these used 14 vCPU-hours.", "These runs were for 5 cuts of its faces together."]}}